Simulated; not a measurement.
{"formula": "MnCr2AsO8", "space_group": "Cmmm", "property": "plasma frequency and Fermi velocity", "method": {"name": "r²SCAN+U (U = 1.7 eV on Mn and 1 eV on Cr)", "program": "The DFT code and BoltzTraP2 26.3.1", "known_error": "In our tests on 28 metals, its plasma frequencies missed the measured ones by 13% in the median and were mostly too high, most of all in the magnets Fe and FeSn, at 1.7 and 2.6 times the measured."}, "notes": ["BoltzTraP2 interpolated the bands from 768 irreducible k-points. The sums over the Fermi surface are at 300 K, without spin–orbit coupling. The plasma frequency is Drude's, unscreened. All electrons are taken to have one mean free path λ, which isn't calculated. Correlations that make electrons heavier are left out.", "These figures depend on the U, and this method can leave a real Mott insulator metallic.", "These are the figures of the magnetic order that is given, and can change much with that order.", "The remaining notes are on the crystal's structure and ground state.", "r²SCAN+U can choose the wrong magnetic order, or give one to a crystal that really has none."], "caution": "Some of these results are doubtful; see the notes after them.", "structure": {"cell": {"a": 6.2, "b": 6.302, "c": 5.788}, "sites": [["Mn", "2a", 0, 0, 0], ["Cr", "4l", 0, 0.5, 0.2483], ["As", "2d", 0, 0, 0.5], ["O", "4g", 0.3015, 0, 0], ["O", "4h", 0.2945, 0, 0.5], ["O", "8n", 0, 0.1889, 0.2572]], "relaxed_in": "r²SCAN+U (U = 1.7 eV on Mn and 1 eV on Cr)", "starting_structure": "a calculated one from the Alexandria database"}, "values": {"plasma_frequency_eV": 1.3, "rms_fermi_velocity_1e5_m_per_s": 1.86, "resistivity_times_mean_free_path_1e-16_ohm_m2": 58.2, "lowest_plasma_frequency_eV": 0.83, "highest_plasma_frequency_eV": 1.5, "resistivity_times_mean_free_path_along_best_axis_1e-16_ohm_m2": 42.6, "resistivity_times_mean_free_path_along_worst_axis_1e-16_ohm_m2": 120, "spin_polarisation_of_current_percent": 100}, "ground_state": {"method": "r²SCAN+U", "program": "dft", "energy_above_hull_meV_per_atom": 13, "magnetic_order": "ferrimagnetic"}, "notes_on_the_results": {"notes": ["The plasma frequency is 1.50 eV along b, 1.45 along c and 0.83 along a, with a root mean square of 1.30.", "The resistivity times λ is 42.6 × 10⁻¹⁶ Ω m² along b, 50.8 along c and 120 along a, with a harmonic mean of 58.2.", "The mean plasma frequency is 1.30 eV for the majority spin and 0.00 eV for the minority spin, which add in squares. In these sums the two spins have 0.18 and 0.00 states per eV and atom. With one relaxation time, the current's spin polarisation is 100%, in favour of the majority spin.", "In this method it has few carriers, whose number rests on a slight overlap of the bands, so these figures are only rough.", "The remaining notes are on the crystal's structure and ground state.", "The crystal comes out as a metal with its U, which suits insulators: a U favours moments, and an order of charges or orbitals that would open a gap can be missed."]}, "run_times": {"this_property": ["r²SCAN+U single point with band energies, 5 runs (12 atoms, 768 k-points, spin-polarised): from 17 s (bands at 123 k-points) to 28 s (bands at 768 k-points) on 16 vCPUs (AMD EPYC), summing to 2.0 min.", "BoltzTraP2, band interpolation and Boltzmann transport, 3 runs (12 atoms, 4 bands): from 2 s (123 irreducible k-points) to 6 s (768 irreducible k-points) on 4 vCPUs (AMD EPYC), summing to 11 s.", "Together these used 32 vCPU-minutes."]}}